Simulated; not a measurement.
{"material": "P4₂/ncm AuBr(001) on I4/mmm Ca₄P₂O(001)", "family": "junctions of semiconductors and insulators", "design": {"substrate": "Ca4P2O", "film": "AuBr", "fit": 1}, "method": "One abrupt interface between two stoichiometric slabs in vacuum, at 0 K, with the film strained to the substrate. Indices are on the axes of each space group's standard setting. Each crystal was relaxed beforehand in r²SCAN+rVV10 in VASP. The learned potential PET-MAD ranked its faces and endings, and with D3 chose the arrangement, and but for magnetic metals and some other magnets set the film's thinning and inner displacements and each slab's far face, which DFT holds as they are. r²SCAN+rVV10 in our DFT code (PAW, 480 eV, dipole correction) relaxed up to 6 Å on each side of the interface, and the same atoms of each slab alone, for up to three pairs of endings. The values are those of the pair with the highest work of separation less the cost of its two cuts, which is the potential's less what the bare slabs gain in DFT. Band edges are those of the unstrained bulk crystals in HSE06, plus any spin–orbit shift from r²SCAN in VASP, lined up by the atoms' potentials in each slab's middle, and followed to the interface along any field there.", "check_against_measurements": {"summary": "The valence offsets were compared with published measurements on 103 pairs, whatever face was measured, and the conduction offsets on 40, many of them derived from measured gaps. They were 0.91 and 0.93 eV off (root mean square). Half of the valence offsets were within 0.38 eV, but 19 missed by over 1 eV, and the worst by 3.9 eV. Sorted afterwards, those with a face that is said to be made neutral by a partly filled plane, or with a warning of a field, did no better than predicting no change, and those with a gap of over 6 eV were about 1.2 eV off. The work and the dipole are unchecked. About a fifth of the library was added after this comparison: most of its magnets, ordered alloys and semimetals, every crystal of over 24 atoms, and those with Pr, Nd or a noble gas.", "properties": {"valence offset": {"bar": "missed, with a mean error in a change of 0.92 eV, against a bar of 0.35 and 1.76 for predicting no change", "least_change_taken_as_resolved": "0.95 eV"}, "conduction offset": {"bar": "missed, with a mean error in a change of 0.70 eV, against a bar of 0.35 and 1.42 for predicting no change", "least_change_taken_as_resolved": "0.95 eV"}}}, "known_limit": "Our DFT code often warns that a k-mesh, which is shifted off Γ, lacks the crystal's symmetry. For 107 bulk crystals with that warning, the HSE06 gaps were within 0.1 eV of VASP's. Its effect on the slabs is untested.", "warnings": ["Nothing tests how far the two crystals would react in time, or whether this interface could be grown. Other faces, endings or oxygen contents can give very different values."], "caution": "Some of these results are doubtful; see the notes after them.", "substrate": {"formula": "Ca4P2O", "space_group": "I4/mmm", "lattice_lengths_A": [4.483, 4.483, 15.008], "face": "(001)", "cells_in_the_ending": 1, "outer_planes_before_relaxing": "Ca, P at 0.6 Å, Ca₂O at 2.6 Å", "on_the_relaxed_bare_face": "each element's outermost atom lies at a depth of 0.0 Å for Ca, 0.4 Å for P and 2.5 Å for O", "hse06_gap_eV": 2.04, "r2scan_rvv10_gap_without_spin_orbit_coupling_eV": 1.58, "spin_orbit_coupling_included": false, "bare_ionisation_energy_eV": 3.95, "bare_electron_affinity_eV": 1.91}, "film": {"formula": "AuBr", "space_group": "P4_2/ncm", "lattice_lengths_A": [4.184, 4.184, 12.564], "face": "(001)", "cells_in_the_ending": 1, "outer_planes_before_relaxing": "Br, Au₂ at 2.0 Å", "on_the_relaxed_bare_face": "each element's outermost atom lies at a depth of 0.0 Å for Br and 2.1 Å for Au", "note": "The lattice lengths are the unstrained crystal's, and the bare levels the strained film's.", "hse06_gap_eV": 2.5, "r2scan_rvv10_gap_without_spin_orbit_coupling_eV": 1.82, "spin_orbit_coupling_included": true, "bare_ionisation_energy_eV": 5.88, "bare_electron_affinity_eV": 3.38}, "fit": "5 cells of AuBr(001) on 4 of Ca₄P₂O(001), with [2-10] along [010], in 80.4 Å² and 144 atoms; the film is strained by −4.2% and −4.2% in the plane and +4.6% along its normal", "values": {"valence_offset_eV": -0.34, "conduction_offset_eV": 0.13, "work_of_separation_J_per_m2": 0.47, "shortest_distance_across_A": 2.56, "interface_dipole_eV": 1.6, "alignment": "between types I and II, as the two conduction edges are nearly level"}, "standard_errors": {}, "definitions": {"valence_offset_eV": "The film's valence edge less the substrate's.", "conduction_offset_eV": "The film's conduction edge less the substrate's.", "work_of_separation_J_per_m2": "The energy to part the interface into two relaxed slabs, with the film still strained.", "shortest_distance_across_A": "The shortest distance between an atom of the substrate and one of the film.", "interface_dipole_eV": "How far joining raises the film's levels against the substrate's, from where a common vacuum level puts them."}, "search": ["the learned potential PET-MAD, with D3's dispersion, relaxed 32 placings, and has a work of separation of 0.60 J/m² for this one", "Ca₄P₂O ends, before relaxing and in one cell of its face, in Ca, P at 0.6 Å, Ca₂O at 2.6 Å", "AuBr ends, before relaxing and in one cell of its face, in Br, Au₂ at 2.0 Å"], "other_endings": [], "bonding": "shortest distance across 2.56 Å (Br–P, the film's atom first); contacts within 1.17 times their covalent radii and 0.7 Å of both atoms' shortest: Br–P 1.2 per nm² at 2.56 Å, Br–Ca 8.7 per nm² at 2.96–3.43 Å", "structure": {"cell_A": [[8.966, 0.0, 0.0], [0.0, 8.966, 0.0], [0.0, 0.0, 53.76]], "symbols": "Ca P Ca Ca O P Ca Ca P Ca Ca O P Ca Ca P Ca Ca O P Ca Ca P Ca Ca O P Ca Ca P Ca Ca O P Ca Ca P Ca Ca O P Ca Ca P Ca Ca O P Ca Ca P Ca Ca O P Ca Ca P Ca Ca O P Ca Ca P Ca Ca O P Ca Ca P Ca Ca O P Ca Ca P Ca Ca O P Ca Br Au Au Br Br Au Au Br Br Au Au Br Br Au Au Br Br Au Au Br Br Au Au Br Br Au Au Br Br Au Au Br Br Au Au Br Br Au Au Br Br Au Au Br Br Au Au Br Br Au Au Br Br Au Au Br Br Au Au Br", "substrate_atoms": 84, "positions_from_the_learned_potential_A": [[0.0, 0.01, 6.86], [2.24, 2.24, 7.31], [2.24, 8.96, 9.37], [8.96, 2.24, 9.38], [8.96, 8.96, 9.33], [2.24, 2.24, 11.43], [4.48, 4.48, 11.99], [2.24, 2.24, 14.3], [0.0, 0.0, 14.86], [0.0, 2.24, 16.9], [2.24, 0.0, 16.9], [2.24, 2.24, 16.9], [0.0, 0.0, 18.94], [2.24, 2.24, 19.5], [0.0, 0.0, 21.8], [2.24, 2.24, 22.36], [2.24, 8.96, 24.46], [0.0, 2.2, 24.4], [8.96, 8.95, 24.22], [2.25, 2.2, 26.42], [4.5, 4.64, 26.97], [0.0, 4.49, 6.86], [2.24, 6.72, 7.31], [2.24, 4.48, 9.37], [8.96, 6.72, 9.38], [8.96, 4.48, 9.33], [2.24, 6.72, 11.43], [4.48, 8.97, 11.99], [2.24, 6.72, 14.3], [0.0, 4.48, 14.86], [0.0, 6.72, 16.9], [2.24, 4.48, 16.9], [2.24, 6.72, 16.9], [0.0, 4.48, 18.94], [2.24, 6.72, 19.5], [0.0, 4.48, 21.8], [2.24, 6.72, 22.36], [2.24, 4.48, 24.41], [8.94, 6.73, 24.48], [0.0, 4.47, 24.47], [2.23, 6.74, 26.41], [4.51, 8.94, 27.25], [4.49, 0.01, 6.86], [6.72, 2.24, 7.31], [6.72, 8.96, 9.37], [4.48, 2.24, 9.38], [4.48, 8.96, 9.33], [6.72, 2.24, 11.43], [8.97, 4.48, 11.99], [6.72, 2.24, 14.3], [4.48, 0.0, 14.86], [4.48, 2.24, 16.9], [6.72, 0.0, 16.9], [6.72, 2.24, 16.9], [4.48, 0.0, 18.94], [6.72, 2.24, 19.5], [4.48, 0.0, 21.8], [6.72, 2.24, 22.36], [6.73, 0.01, 24.44], [4.5, 2.23, 24.47], [4.48, 0.01, 24.24], [6.77, 2.22, 26.45], [0.04, 4.31, 27.02], [4.49, 4.49, 6.86], [6.72, 6.72, 7.31], [6.72, 4.48, 9.37], [4.48, 6.72, 9.38], [4.48, 4.48, 9.33], [6.72, 6.72, 11.43], [8.97, 8.97, 11.99], [6.72, 6.72, 14.3], [4.48, 4.48, 14.86], [4.48, 6.72, 16.9], [6.72, 4.48, 16.9], [6.72, 6.72, 16.9], [4.48, 4.48, 18.94], [6.72, 6.72, 19.5], [4.48, 4.48, 21.8], [6.72, 6.72, 22.36], [6.73, 4.48, 24.43], [4.49, 6.76, 24.39], [4.49, 4.49, 24.48], [6.67, 6.77, 26.45], [8.9, 0.02, 27.3], [7.49, 2.83, 46.9], [6.15, 3.28, 44.83], [5.25, 0.59, 44.83], [4.8, 3.72, 42.77], [7.48, 2.83, 40.36], [4.35, 2.39, 38.3], [7.04, 1.49, 38.29], [4.79, 3.73, 36.24], [7.54, 2.83, 33.85], [6.14, 3.27, 31.83], [5.25, 0.57, 31.79], [4.77, 3.47, 29.67], [0.32, 8.21, 46.9], [7.94, 8.66, 44.83], [7.04, 5.97, 44.83], [6.59, 0.14, 42.77], [0.31, 8.21, 40.36], [6.14, 7.77, 38.3], [8.83, 6.87, 38.29], [6.58, 0.14, 36.24], [0.33, 8.2, 33.82], [7.92, 8.64, 31.78], [7.03, 5.95, 31.79], [6.61, 0.16, 29.61], [3.9, 1.04, 46.9], [2.56, 1.48, 44.83], [1.66, 7.76, 44.83], [1.21, 1.93, 42.77], [3.89, 1.04, 40.36], [0.76, 0.6, 38.3], [3.45, 8.67, 38.29], [1.21, 1.93, 36.24], [3.88, 1.05, 33.82], [2.52, 1.47, 31.75], [1.68, 7.77, 31.73], [1.11, 1.99, 29.56], [5.69, 6.42, 46.9], [4.35, 6.86, 44.83], [3.45, 4.17, 44.83], [3.01, 7.31, 42.77], [5.69, 6.42, 40.36], [2.56, 5.98, 38.3], [5.25, 5.08, 38.29], [3.0, 7.31, 36.24], [5.68, 6.39, 33.85], [4.35, 6.86, 31.76], [3.44, 4.15, 31.72], [3.08, 7.25, 29.59], [2.11, 4.63, 46.9], [0.77, 5.07, 44.83], [8.83, 2.38, 44.83], [8.39, 5.52, 42.77], [2.1, 4.62, 40.36], [7.94, 4.18, 38.3], [1.66, 3.29, 38.29], [8.38, 5.52, 36.24], [2.08, 4.63, 33.77], [0.75, 5.08, 31.69], [8.82, 2.37, 31.73], [8.39, 5.72, 29.61]], "relaxed_positions_A": [[0.0, 0.01, 6.86], [2.24, 2.24, 7.31], [2.24, 8.96, 9.37], [8.96, 2.24, 9.38], [8.96, 8.96, 9.33], [2.24, 2.24, 11.43], [4.48, 4.48, 11.99], [2.24, 2.24, 14.3], [0.0, 0.0, 14.86], [0.0, 2.24, 16.9], [2.24, 0.0, 16.9], [2.24, 2.24, 16.9], [0.0, 0.0, 18.94], [2.24, 2.24, 19.5], [0.0, 0.0, 21.8], [2.24, 2.24, 22.36], [2.24, 9.01, 24.41], [-0.02, 2.23, 24.35], [8.97, 8.95, 24.36], [2.22, 2.21, 26.38], [4.57, 4.66, 26.97], [0.0, 4.49, 6.86], [2.24, 6.72, 7.31], [2.24, 4.48, 9.37], [8.96, 6.72, 9.38], [8.96, 4.48, 9.33], [2.24, 6.72, 11.43], [4.48, 8.97, 11.99], [2.24, 6.72, 14.3], [0.0, 4.48, 14.86], [0.0, 6.72, 16.9], [2.24, 4.48, 16.9], [2.24, 6.72, 16.9], [0.0, 4.48, 18.94], [2.24, 6.72, 19.5], [0.0, 4.48, 21.8], [2.24, 6.72, 22.36], [2.24, 4.43, 24.41], [8.9, 6.72, 24.45], [0.01, 4.48, 24.45], [2.28, 6.73, 26.32], [4.59, 8.95, 27.06], [4.49, 0.01, 6.86], [6.72, 2.24, 7.31], [6.72, 8.96, 9.37], [4.48, 2.24, 9.38], [4.48, 8.96, 9.33], [6.72, 2.24, 11.43], [8.97, 4.48, 11.99], [6.72, 2.24, 14.3], [4.48, 0.0, 14.86], [4.48, 2.24, 16.9], [6.72, 0.0, 16.9], [6.72, 2.24, 16.9], [4.48, 0.0, 18.94], [6.72, 2.24, 19.5], [4.48, 0.0, 21.8], [6.72, 2.24, 22.36], [6.73, 0.01, 24.39], [4.51, 2.25, 24.45], [4.49, 0.01, 24.36], [6.75, 2.24, 26.4], [-0.07, 4.24, 27.01], [4.49, 4.49, 6.86], [6.72, 6.72, 7.31], [6.72, 4.48, 9.37], [4.48, 6.72, 9.38], [4.48, 4.48, 9.33], [6.72, 6.72, 11.43], [8.97, 8.97, 11.99], [6.72, 6.72, 14.3], [4.48, 4.48, 14.86], [4.48, 6.72, 16.9], [6.72, 4.48, 16.9], [6.72, 6.72, 16.9], [4.48, 4.48, 18.94], [6.72, 6.72, 19.5], [4.48, 4.48, 21.8], [6.72, 6.72, 22.36], [6.73, 4.47, 24.39], [4.53, 6.74, 24.34], [4.49, 4.49, 24.44], [6.68, 6.75, 26.4], [8.84, 0.14, 27.1], [7.46, 2.81, 46.87], [6.12, 3.25, 44.8], [5.22, 0.56, 44.8], [4.77, 3.7, 42.74], [7.45, 2.8, 40.33], [4.32, 2.36, 38.28], [7.01, 1.47, 38.26], [4.76, 3.7, 36.21], [7.55, 2.83, 33.66], [6.11, 3.14, 31.67], [5.14, 0.4, 31.68], [4.67, 3.3, 29.6], [0.29, 8.19, 46.87], [7.91, 8.63, 44.8], [7.01, 5.94, 44.8], [6.57, 0.11, 42.74], [0.28, 8.18, 40.33], [6.12, 7.74, 38.28], [8.81, 6.85, 38.26], [6.56, 0.11, 36.21], [0.06, 8.21, 33.83], [7.87, 8.63, 31.7], [6.85, 5.93, 31.59], [6.6, 0.11, 29.54], [3.87, 1.02, 46.87], [2.53, 1.46, 44.8], [1.63, 7.73, 44.8], [1.19, 1.91, 42.74], [3.87, 1.01, 40.33], [0.74, 0.57, 38.28], [3.43, 8.64, 38.26], [1.18, 1.91, 36.21], [4.01, 1.06, 33.82], [2.45, 1.38, 31.79], [1.77, 7.7, 31.97], [1.11, 2.01, 29.34], [5.67, 6.4, 46.87], [4.32, 6.84, 44.8], [3.42, 4.15, 44.8], [2.98, 7.29, 42.74], [5.66, 6.39, 40.33], [2.53, 5.95, 38.28], [5.22, 5.05, 38.26], [2.97, 7.29, 36.21], [5.58, 6.24, 33.64], [4.1, 6.8, 31.28], [3.37, 4.07, 31.63], [3.01, 6.94, 28.76], [2.08, 4.6, 46.87], [0.74, 5.04, 44.8], [8.8, 2.35, 44.8], [8.36, 5.49, 42.74], [2.07, 4.6, 40.33], [7.91, 4.16, 38.28], [1.63, 3.26, 38.26], [8.35, 5.49, 36.21], [2.03, 4.56, 33.7], [0.71, 5.13, 31.63], [8.88, 2.35, 31.55], [8.36, 5.75, 29.56]], "largest_force_eV_per_A": 0.069}, "notes_on_the_results": {"warnings": ["In the slab of AuBr, the elements' potentials have shifted from the bulk's by amounts that differ by 0.27 eV, and their mean places its edges.", "The crystals have begun to react or mix, and the values include that. These atoms have lost at least half of their shortest bonds to their own crystal, and are bonded to the other: 1 Br of AuBr (from Au to P).", "The calculated cell of AuBr differs in shape from its measured one by over 5%, so the fit and the strains may not be the real crystal's."]}, "run_times": ["structure search with the learned potential PET-MAD and D3 (144 atoms): 203 s on 16 vCPUs (AMD EPYC).", "r²SCAN+rVV10 potentials and edges of a bulk crystal in our DFT code, 2 runs (7 to 8 atoms): 5 s each on 16 vCPUs (AMD EPYC).", "HSE06 band edges of a bulk crystal in our DFT code, 2 runs (7 to 8 atoms): 6 to 9 s each on 16 vCPUs (AMD EPYC).", "r²SCAN+rVV10 relaxation of a slab in our DFT code, 3 runs (60 to 144 atoms): 41 to 1,307 s each on 16 vCPUs (AMD EPYC, Intel Xeon).", "r²SCAN+rVV10 single point of a slab in our DFT code, 3 runs (60 to 144 atoms): 83 to 651 s each on 16 vCPUs (AMD EPYC, Intel Xeon)."]}